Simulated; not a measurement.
{"formula": "Ti3AlC2", "space_group": "P6_3/mmc", "property": "cell", "units": {"volume": "Å³ per atom", "a": "Å", "c": "Å"}, "notes": ["A calculated cell leaves out zero-point and thermal expansion, unless its method names them.", "The starting structure is a calculated one from the Materials Project, with 12 atoms in the primitive cell.", "A method without structure_from relaxed the crystal itself. Its time sums all of its runs on this crystal, with any search of magnetic orders. A method with structure_from starts from that ground state, whose runs its time leaves out, and so does one with relaxed_again_from, which then relaxes the crystal by its own method. Runs on elements and free atoms, which many crystals share, are mostly left out too. Machines differ, so like runs' times can differ severalfold. K-points are counted before symmetry."], "calculated": {"the local density approximation": [{"method": "LDA", "program": "our DFT code", "values": {"volume": 12.13, "a": 3.028, "c": 18.338}, "vCPU_hours": 0.14, "longest_run": "Our DFT code, LDA single point with band energies (12 atoms, 507 k-points, bands at 162 k-points): 36 s on 4 vCPUs (Intel Xeon)"}], "GGAs": [{"method": "AM05", "program": "VASP 6.6.1", "values": {"volume": 12.4, "a": 3.046, "c": 18.514}}, {"method": "BLYP", "program": "our DFT code", "values": {"volume": 13.18, "a": 3.118, "c": 18.791}, "vCPU_hours": 0.18, "longest_run": "Our DFT code, BLYP relaxation (12 atoms, 288 k-points, 7 steps): 35 s on 4 vCPUs (Intel Xeon)"}, {"method": "PBE", "program": "our DFT code", "values": {"volume": 12.76, "a": 3.079, "c": 18.66}, "vCPU_hours": 0.15, "longest_run": "Our DFT code, PBE single point with band energies (12 atoms, 507 k-points, bands at 153 k-points): 48 s on 4 vCPUs (Intel Xeon)"}, {"method": "PBEsol", "program": "our DFT code", "values": {"volume": 12.43, "a": 3.05, "c": 18.502}, "vCPU_hours": 0.15, "longest_run": "Our DFT code, PBEsol single point with band energies (12 atoms, 507 k-points, bands at 153 k-points): 38 s on 4 vCPUs (Intel Xeon)"}, {"method": "revPBE", "program": "our DFT code", "values": {"volume": 12.95, "a": 3.093, "c": 18.763}, "vCPU_hours": 0.17, "longest_run": "Our DFT code, revPBE relaxation (12 atoms, 288 k-points, 6 steps): 31 s on 4 vCPUs (Intel Xeon)"}, {"method": "RPBE", "program": "our DFT code", "values": {"volume": 13.02, "a": 3.098, "c": 18.798}, "vCPU_hours": 0.15, "longest_run": "Our DFT code, RPBE single point with band energies (12 atoms, 507 k-points, bands at 153 k-points): 45 s on 4 vCPUs (Intel Xeon)"}, {"method": "PBEsol, at 300 K with vibrations, on the crystal relaxed again in that", "program": "Our DFT code; the learned potential PET-OMAD; the learned potential PET-MAD; the learned potential PET-OMat", "relaxed_again_from": "r²SCAN", "calculation": "quasi-harmonic phonons", "notes": ["Learned potentials only chose its wavevectors and screened its stability."], "values": {"volume": 12.54}, "details": {"volume": "and 12.43 without them"}, "vCPU_hours": 4.5, "longest_run": "Our DFT code, PBEsol single point (48 atoms, 54 k-points): 1.9 min on 16 vCPUs (Intel Xeon)"}], "GGAs with dispersion forces": [{"method": "BEEF-vdW", "program": "VASP 6.6.1", "values": {"volume": 12.74, "a": 3.077, "c": 18.646}}, {"method": "optB86b-vdW", "program": "VASP 6.6.1", "values": {"volume": 12.6, "a": 3.066, "c": 18.562}}, {"method": "optB88-vdW", "program": "VASP 6.6.1", "values": {"volume": 12.74, "a": 3.08, "c": 18.605}}, {"method": "PBE+D3", "program": "our DFT code", "values": {"volume": 12.33, "a": 3.045, "c": 18.423}, "vCPU_hours": 0.16, "longest_run": "Our DFT code, PBE+D3 single point with band energies (12 atoms, 507 k-points, bands at 162 k-points): 49 s on 4 vCPUs (Intel Xeon)"}, {"method": "rev-vdW-DF2", "program": "VASP 6.6.1", "values": {"volume": 12.61, "a": 3.068, "c": 18.561}}, {"method": "revPBE+D3", "program": "our DFT code", "values": {"volume": 12.11, "a": 3.027, "c": 18.31}, "vCPU_hours": 0.14, "longest_run": "Our DFT code, revPBE+D3 single point with band energies (12 atoms, 507 k-points, bands at 162 k-points): 35 s on 4 vCPUs (Intel Xeon)"}, {"method": "rVV10", "program": "VASP 6.6.1", "values": {"volume": 12.88, "a": 3.091, "c": 18.676}}, {"method": "vdW-DF-cx", "program": "VASP 6.6.1", "values": {"volume": 12.51, "a": 3.058, "c": 18.534}}, {"method": "vdW-DF2", "program": "VASP 6.6.1", "values": {"volume": 13.32, "a": 3.131, "c": 18.831}}, {"method": "vdW-DF3-opt2", "program": "VASP 6.6.1", "values": {"volume": 12.57, "a": 3.064, "c": 18.545}}], "meta-GGAs": [{"method": "LAK", "program": "VASP 6.6.1", "values": {"volume": 12.86, "a": 3.084, "c": 18.735}}, {"method": "MS2", "program": "VASP 6.6.1", "values": {"volume": 12.61, "a": 3.067, "c": 18.583}}, {"method": "OFR2", "program": "VASP 6.6.1", "values": {"volume": 12.56, "a": 3.062, "c": 18.557}}, {"method": "revTPSS", "program": "VASP 6.6.1", "values": {"volume": 12.57, "a": 3.063, "c": 18.568}}, {"method": "r²SCAN", "program": "our DFT code", "values": {"volume": 12.67, "a": 3.069, "c": 18.631}, "vCPU_hours": 0.14, "longest_run": "Our DFT code, r²SCAN single point (12 atoms, 128 k-points, spin-polarised): 18 s on 4 vCPUs (Intel Xeon)"}, {"method": "r²SCAN", "program": "VASP 6.6.1", "values": {"volume": 12.67, "a": 3.069, "c": 18.641}}, {"method": "r²SCAN+D3", "program": "our DFT code", "values": {"volume": 12.47, "a": 3.054, "c": 18.522}, "vCPU_hours": 0.15, "longest_run": "Our DFT code, r²SCAN+D3 single point (12 atoms, 288 k-points, spin-polarised, light settings): 23 s on 4 vCPUs (Intel Xeon)"}, {"method": "r²SCAN+D4", "program": "our DFT code", "values": {"volume": 12.58, "a": 3.062, "c": 18.582}, "vCPU_hours": 0.17, "longest_run": "Our DFT code, r²SCAN+D4 single point (12 atoms, 128 k-points, spin-polarised): 25 s on 4 vCPUs (Intel Xeon)"}, {"method": "r²SCAN+rVV10", "program": "our DFT code", "values": {"volume": 12.6, "a": 3.064, "c": 18.594}, "vCPU_hours": 0.16, "longest_run": "Our DFT code, r²SCAN+rVV10 single point (12 atoms, 288 k-points, spin-polarised, light settings): 26 s on 4 vCPUs (Intel Xeon)"}, {"method": "r²SCAN-L", "program": "VASP 6.6.1", "values": {"volume": 12.63, "a": 3.069, "c": 18.578}}, {"method": "SCAN", "program": "VASP 6.6.1", "values": {"volume": 12.6, "a": 3.064, "c": 18.59}}, {"method": "r²SCAN, at 300 K with vibrations", "program": "Our DFT code; the learned potential PET-OMAD; the learned potential PET-MAD; the learned potential PET-OMat", "structure_from": "r²SCAN", "calculation": "quasi-harmonic phonons", "notes": ["Learned potentials only chose its wavevectors and screened its stability."], "values": {"volume": 12.79}, "details": {"volume": "and 12.67 without them"}, "vCPU_hours": 7.7, "longest_run": "Our DFT code, r²SCAN single point (48 atoms, 48 k-points): 2.3 min on 16 vCPUs (Intel Xeon)"}], "hybrid functionals": [{"method": "B3LYP", "program": "our DFT code", "values": {"volume": 12.79, "a": 3.086, "c": 18.607}, "vCPU_hours": 1.7, "longest_run": "Our DFT code, B3LYP single point (12 atoms, 128 k-points, spin-polarised): 2.0 min on 16 vCPUs (AMD EPYC)"}, {"method": "HSE06", "program": "our DFT code", "values": {"volume": 12.49, "a": 3.056, "c": 18.53}, "vCPU_hours": 2.2, "longest_run": "Our DFT code, HSE06 single point (12 atoms, 128 k-points, spin-polarised): 3.3 min on 16 vCPUs (Intel Xeon)"}, {"method": "HSE06+D3", "program": "our DFT code", "values": {"volume": 11.97, "a": 3.016, "c": 18.243}, "vCPU_hours": 1.7, "longest_run": "Our DFT code, HSE06+D3 relaxation (12 atoms, 128 k-points, 7 steps): 3.1 min on 16 vCPUs (Intel Xeon)"}, {"method": "HSEsol", "program": "our DFT code", "values": {"volume": 12.26, "a": 3.037, "c": 18.418}, "vCPU_hours": 2.8, "longest_run": "Our DFT code, HSEsol relaxation (12 atoms, 128 k-points, 6 steps): 5.3 min on 16 vCPUs (Intel Xeon)"}, {"method": "PBE0", "program": "our DFT code", "values": {"volume": 12.46, "a": 3.055, "c": 18.502}, "vCPU_hours": 2.1, "longest_run": "Our DFT code, PBE0 single point (12 atoms, 128 k-points, spin-polarised): 2.6 min on 16 vCPUs (Intel Xeon)"}, {"method": "r²SCAN0", "program": "our DFT code", "values": {"volume": 12.43, "a": 3.051, "c": 18.505}, "vCPU_hours": 3.7, "longest_run": "Our DFT code, r²SCAN0 relaxation (12 atoms, 128 k-points, 7 steps): 6.9 min on 16 vCPUs (AMD EPYC)"}, {"method": "r²SCANh", "program": "our DFT code", "values": {"volume": 12.56, "a": 3.062, "c": 18.563}, "vCPU_hours": 2.1, "longest_run": "Our DFT code, r²SCANh single point (12 atoms, 128 k-points, spin-polarised): 2.2 min on 16 vCPUs (AMD EPYC)"}]}, "without_a_value": [{"methods": ["AFQMC on the volume, on r²SCAN in our DFT code"], "why": "Our set-up doesn't run it: As it's set up here, AFQMC walks closed shells at one k-point, so it takes only an insulator without moments, and this crystal isn't one."}]}